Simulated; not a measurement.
{"formula": "Ag3TaS4", "space_group": "P-43m", "property": "orbital make-up of the electronic states", "method": {"name": "r²SCAN+rVV10, with Löwdin's projections of the states", "program": "our DFT code", "known_error": "In our tests on 61 crystals, our DFT code and VASP agreed within 0.05 eV on a centre and 1 point on a share nine times in ten, but another choice of orbitals often changes a share by 10 to 60% of itself, and typically moves a centre by 0.1 eV, or by 0.3 for an early metal's d and 0.7 for a metal's p."}, "notes": ["Our DFT code projects the states on free atoms' orbitals, made orthogonal by Löwdin's method, and our own script averages over energy, so counts and shares are approximate.", "A shell's centre is the mean energy of the middle 80% of its filled states, over all its element's atoms, and its marks are the means around their 10% and 90% points. Its count includes its share of the bonds, so a formally empty shell has one too.", "Energies are from the valence-band top, and states are counted down to −12 eV, or −17 for Ta 5d and S 3p. A shell may have gaps between its marks, so its centre is a mean and needn't be a level. Weight in a distant band can pull a mark far out, and the centre too.", "The shares of the highest filled and the lowest empty state are means over any states that are degenerate with them. Those within 0.3 eV can differ, since a flatter band nearby can outweigh that state.", "These states are calculated without spin–orbit coupling, which would split Ta 5d.", "The remaining notes are on the crystal's structure and ground state.", "r²SCAN+rVV10 puts Cu's and Ag's filled d levels too high, so such a compound's gap is typically 0.6 to 1.1 eV too narrow, and can close."], "caution": "Some of these results are doubtful; see the notes after them.", "values": {"filled_shells": {"Ag 4d": {"electrons_per_atom": 9.7, "centre_eV": -3.7, "lower_mark_eV": -5.1, "upper_mark_eV": -1.8}, "Ta 5d": {"electrons_per_atom": 3.8, "centre_eV": null, "lower_mark_eV": null, "upper_mark_eV": -2.0}, "S 3p": {"electrons_per_atom": 4.7, "centre_eV": -3.16, "lower_mark_eV": -5.2, "upper_mark_eV": -0.6}}, "shares_within_0.3_eV_of_the_valence_band_top_percent": {"S 3p": 68, "Ag 4d": 29, "the rest": 3}, "shares_within_0.3_eV_of_the_conduction_band_bottom_percent": {"Ta 5d": 39, "S 3p": 15, "Ag 4d": 4, "the rest": 42}, "shares_of_the_highest_filled_state_percent": {"S 3p": 69, "Ag 4d": 30, "the rest": 2}, "shares_of_the_lowest_empty_state_percent": {"S 3p": 4, "the rest": 96}}, "structure": {"cell": {"a": 6.015}, "sites": [["Ag", "3c", 0, 0.5, 0.5], ["Ta", "1b", 0.5, 0.5, 0.5], ["S", "4e", 0.2762, 0.2762, 0.2762]], "relaxed_in": "r²SCAN+rVV10", "starting_structure": "a calculated one, made by putting other elements into a structure from the Materials Project or the Crystallography Open Database and relaxing it with the learned potential PET-OMat"}, "ground_state": {"method": "r²SCAN+rVV10", "program": "our DFT code", "energy_above_hull_meV_per_atom": 34, "magnetic_order": "none"}, "notes_on_the_results": {"notes": ["Part of Ta 5d lies far down, among the s bands, which pull its lower mark down to −9.2 eV, and can pull its centre too, which comes out at −3.57 eV, so neither is given as a value.", "The rest of the states lies in shells that aren't named, such as most elements' outer s, or in no orbital, as between the atoms. At the conduction-band bottom it is so large that the named shells are a poor description. Most metals' empty p shells aren't projected on, so their neighbours' counts and shares take in part of that weight."]}, "run_times": {"this_property": ["Our DFT code, r²SCAN+rVV10 single point with density of states (8 atoms, 4×4×4 k-mesh, 9×9×9 k-mesh for the density of states): 9 s on 16 vCPUs (AMD EPYC)."]}}